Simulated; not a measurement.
{"formula": "C32H32N2", "space_group": "P-1", "property": "electric field gradients and quadrupole couplings", "method": {"name": "r²SCAN+rVV10", "program": "dft", "known_error": "In our tests on 74 crystals, 83 quadrupole couplings of various elements lay typically 10% from the measured ones, and within 25% four times in five, though small ones can be far off."}, "notes": ["The gradients are for atoms at rest. Vzz is the tensor's principal value of largest size. A coupling is the size of eQVzz/h, for the isotope's tabulated quadrupole moment Q (Stone, IAEA, INDC(NDS)-0833, 2021). A site's number counts its element's sites in the structure's order.", "Our tests had no ²H, and no ¹⁴N in a molecule. Where water or a CH₃, NH₃ or NH₄ group turns, a measured coupling is an average, and can be far smaller.", "The remaining notes are on the crystal's structure and ground state.", "In a crystal of molecules, the gap in r²SCAN+rVV10 was typically 35 to 45% narrower than by G₀W₀ in our tests."], "caution": "Some of these results are doubtful; see the notes after them.", "structure": {"cell": {"a": 7.4, "b": 7.365, "c": 11.28, "alpha": 89.38, "beta": 101.69, "gamma": 112.68}, "sites": [["C", "2i", 0.0048, 0.0777, 0.0425], ["C", "2i", 0.0168, 0.3761, 0.2076], ["C", "2i", 0.1146, 0.3837, 0.7385], ["C", "2i", 0.1352, 0.6907, 0.8994], ["C", "2i", 0.1389, 0.8383, 0.9763], ["C", "2i", 0.1577, 0.1517, 0.1469], ["C", "2i", 0.1639, 0.2963, 0.2268], ["C", "2i", 0.1696, 0.5717, 0.4025], ["C", "2i", 0.2463, 0.002, 0.6183], ["C", "2i", 0.2923, 0.6046, 0.9277], ["C", "2i", 0.2844, 0.0784, 0.5083], ["C", "2i", 0.3176, 0.5206, 0.8122], ["C", "2i", 0.3756, 0.7159, 0.392], ["C", "2i", 0.3963, 0.069, 0.7232], ["C", "2i", 0.4155, 0.7902, 0.2822], ["C", "2i", 0.4723, 0.219, 0.5037], ["H", "2i", 0.0487, 0.2546, 0.7893], ["H", "2i", 0.1316, 0.3282, 0.6537], ["H", "2i", 0.1171, 0.6403, 0.4663], ["H", "2i", 0.1008, 0.8909, 0.6232], ["H", "2i", 0.1837, 0.4411, 0.4447], ["H", "2i", 0.1694, 0.0258, 0.4256], ["H", "2i", 0.2635, 0.8918, 0.0541], ["H", "2i", 0.2763, 0.097, 0.168], ["H", "2i", 0.2479, 0.4867, 0.9894], ["H", "2i", 0.2871, 0.3505, 0.3048], ["H", "2i", 0.2979, 0.736, 0.2009], ["H", "2i", 0.4164, 0.441, 0.833], ["H", "2i", 0.3857, 0.6412, 0.7571], ["H", "2i", 0.365, 0.0116, 0.8091], ["H", "2i", 0.4351, 0.7173, 0.9759], ["H", "2i", 0.5049, 0.2744, 0.4175], ["N", "2i", 0.0174, 0.5107, 0.2921]], "relaxed_in": "r²SCAN+rVV10", "starting_structure": "a measured one from the Crystallography Open Database"}, "values": {"sites": {"C1": {"Vzz_1e21_V_per_m2": 2.0, "asymmetry": 0.45}, "C2": {"Vzz_1e21_V_per_m2": -2.58, "asymmetry": 0.45}, "C3": {"Vzz_1e21_V_per_m2": 2.83, "asymmetry": 0.14}, "C4": {"Vzz_1e21_V_per_m2": 1.93, "asymmetry": 0.41}, "C5": {"Vzz_1e21_V_per_m2": 2.29, "asymmetry": 0.27}, "C6": {"Vzz_1e21_V_per_m2": 2.54, "asymmetry": 0.2}, "C7": {"Vzz_1e21_V_per_m2": 1.81, "asymmetry": 0.4}, "C8": {"Vzz_1e21_V_per_m2": 2.35, "asymmetry": 0.41}, "C9": {"Vzz_1e21_V_per_m2": 2.83, "asymmetry": 0.12}, "C10": {"Vzz_1e21_V_per_m2": -0.55, "asymmetry": 0.86}, "C11": {"Vzz_1e21_V_per_m2": 2.98, "asymmetry": 0.14}, "C12": {"Vzz_1e21_V_per_m2": -0.59, "asymmetry": 0.42}, "C13": {"Vzz_1e21_V_per_m2": 2.9, "asymmetry": 0.37}, "C14": {"Vzz_1e21_V_per_m2": 3.07, "asymmetry": 0.09}, "C15": {"Vzz_1e21_V_per_m2": 2.79, "asymmetry": 0.1}, "C16": {"Vzz_1e21_V_per_m2": 2.58, "asymmetry": 0.24}, "H1": {"Vzz_1e21_V_per_m2": 2.57, "asymmetry": 0.05, "isotope": "2H", "quadrupole_coupling_size_MHz": 0.178, "highest_NQR_line_MHz": 0.136}, "H2": {"Vzz_1e21_V_per_m2": 2.7, "asymmetry": 0.06, "isotope": "2H", "quadrupole_coupling_size_MHz": 0.187, "highest_NQR_line_MHz": 0.143}, "H3": {"Vzz_1e21_V_per_m2": 2.68, "asymmetry": 0.07, "isotope": "2H", "quadrupole_coupling_size_MHz": 0.185, "highest_NQR_line_MHz": 0.142}, "H4": {"Vzz_1e21_V_per_m2": 2.89, "asymmetry": 0.06, "isotope": "2H", "quadrupole_coupling_size_MHz": 0.2, "highest_NQR_line_MHz": 0.153}, "H5": {"Vzz_1e21_V_per_m2": 2.6, "asymmetry": 0.06, "isotope": "2H", "quadrupole_coupling_size_MHz": 0.179, "highest_NQR_line_MHz": 0.137}, "H6": {"Vzz_1e21_V_per_m2": 2.86, "asymmetry": 0.05, "isotope": "2H", "quadrupole_coupling_size_MHz": 0.198, "highest_NQR_line_MHz": 0.151}, "H7": {"Vzz_1e21_V_per_m2": 2.92, "asymmetry": 0.08, "isotope": "2H", "quadrupole_coupling_size_MHz": 0.202, "highest_NQR_line_MHz": 0.155}, "H8": {"Vzz_1e21_V_per_m2": 2.91, "asymmetry": 0.08, "isotope": "2H", "quadrupole_coupling_size_MHz": 0.201, "highest_NQR_line_MHz": 0.155}, "H9": {"Vzz_1e21_V_per_m2": 2.64, "asymmetry": 0.02, "isotope": "2H", "quadrupole_coupling_size_MHz": 0.183, "highest_NQR_line_MHz": 0.138}, "H10": {"Vzz_1e21_V_per_m2": 2.95, "asymmetry": 0.1, "isotope": "2H", "quadrupole_coupling_size_MHz": 0.204, "highest_NQR_line_MHz": 0.158}, "H11": {"Vzz_1e21_V_per_m2": 2.87, "asymmetry": 0.07, "isotope": "2H", "quadrupole_coupling_size_MHz": 0.198, "highest_NQR_line_MHz": 0.152}, "H12": {"Vzz_1e21_V_per_m2": 2.77, "asymmetry": 0.01, "isotope": "2H", "quadrupole_coupling_size_MHz": 0.192, "highest_NQR_line_MHz": 0.144}, "H13": {"Vzz_1e21_V_per_m2": 2.74, "asymmetry": 0.02, "isotope": "2H", "quadrupole_coupling_size_MHz": 0.19, "highest_NQR_line_MHz": 0.143}, "H14": {"Vzz_1e21_V_per_m2": 2.83, "asymmetry": 0.06, "isotope": "2H", "quadrupole_coupling_size_MHz": 0.196, "highest_NQR_line_MHz": 0.15}, "H15": {"Vzz_1e21_V_per_m2": 2.73, "asymmetry": 0.03, "isotope": "2H", "quadrupole_coupling_size_MHz": 0.189, "highest_NQR_line_MHz": 0.143}, "H16": {"Vzz_1e21_V_per_m2": 2.88, "asymmetry": 0.07, "isotope": "2H", "quadrupole_coupling_size_MHz": 0.199, "highest_NQR_line_MHz": 0.153}, "N": {"Vzz_1e21_V_per_m2": -11.4, "asymmetry": 0.05, "Vzz_axis": "at 87° to its shortest bond (to C)", "isotope": "14N", "quadrupole_coupling_size_MHz": 5.63, "highest_NQR_line_MHz": 4.3}}}, "ground_state": {"method": "r²SCAN+rVV10", "program": "dft", "energy_above_hull_meV_per_atom": 135, "magnetic_order": "none"}, "notes_on_the_results": {"notes": ["By Löwdin's projections, N's p orbital along the axis of Vzz holds 1.67 electrons, and the two across it 1.16 each on average. These counts move charge from anions to cations, so they compare only between sites with like neighbours, and to about 0.03 electron. In our tests such counts followed large changes of a gradient, but not always those of about 10%.", "Where the asymmetry is near 1, Vzz's sign and axis say little.", "The remaining notes are on the crystal's structure and ground state.", "Its volume ends 7% smaller than in the measured structure from which it began. The calculation leaves out thermal and zero-point expansion."]}, "run_times": {"this_property": ["r²SCAN+rVV10 single point with electric field gradients (66 atoms, 75 k-points): 24 s on 16 vCPUs (AMD EPYC).", "r²SCAN+rVV10 single point (66 atoms, 75 k-points): 24 s on 16 vCPUs (AMD EPYC).", "Together these used 13 vCPU-minutes."]}}